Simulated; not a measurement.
{"film": "amorphous In–Ga–Zn oxide (In:Ga:Zn = 1:3:6)", "defect": "two H in an oxygen vacancy", "series": "Pairs of H in oxygen vacancies in amorphous In–Ga–Zn oxide (In:Ga:Zn = 1:3:6), from site to site", "method": "Plane-wave PAW DFT in our DFT code, at the one k-point (¼, ¼, ¼) and at the film's own fixed lattice. r²SCAN found the structures, with the middle of a smooth cutoff at 330 eV in the searches and then at 540 eV. HSE06, DD-PBE0 and HISS are single points at those structures, at 510 eV. DD-PBE0 has 1/ε∞ = 0.288 of exact exchange, by the film's calculated ε∞, and HISS is a double range-separated hybrid. An even number of electrons was relaxed without spin, and then tested for a lower magnetic state in r²SCAN, but in the hybrids only at saddles with a narrow gap. \"HSE06, relaxed\" is no single point, but has each structure converged again in HSE06. At each charge DFT relaxed starting structures about the site, and for a full shell that stayed there a learned potential proposed more. The lowest form at the site was taken, which needn't be the lowest in the cell. Where hops were searched, it then settled, step by step, into any lower minimum that it reaches with its electrons kept, either over less than 0.2 eV or, if that minimum is no hop away, by a way no higher than its lowest hop. Values are for the settled form unless they say otherwise. At charge 0 only forms with both H on metals were searched, and others may lie lower. At +2, which was searched less widely, the pair is H₂, or one H on metal with a hydroxyl near it. A formation energy has the Fermi level at the conduction edge, counts O from ½O₂ and H from ½H₂ at rest, and has Kumagai and Oba's correction for a charge's images. A level (q/q′) is the Fermi level at which those charges tie. Levels are counted from the same method's conduction edge in the perfect cell, with its atoms at rest, so a negative one is in the gap and a positive one in the band. That edge is at Γ, from a 2×2×2 mesh. Electrons that spread over more than a quarter of the atoms are the band's, and give no value. Atoms' shares and charges, lengths and harmonic wavenumbers are r²SCAN's. A free energy adds the ideal gas and three modes for each atom that comes or goes, and no other change in the film's vibrations or edges. To see whether the glass itself had relaxed, each full shell's form was undone, with any missing O put back in the best of up to 25 holes. A form one hop away wasn't, and may include such a gain. It's the end of one of the lowest few hops, and others may end lower. In, Ga and Zn count as bonded to O within 2.65, 2.35 and 2.5 Å, and to H within 2.45, 2.2 and 2.25. A bond to O is broken or made if it passes that by 0.15 Å on both sides. Coordinates are in Å from the O, the vacant site, the H or the middle of two H.", "film's_making": "The film is modelled by 8 cubic, periodic and stoichiometric cells of 154 atoms, with no surface and no hydrogen of their own. A learned potential cooled each from a melt, at 10 K/ps from 1,900 to 700 K, at no pressure. r²SCAN relaxed the cells to zero pressure, though a cube keeps a shear stress of about 1 GPa, and aged them: it put a vacancy (neutral, and +2) or a proton at each O, or a hydride beside each metal atom, relaxed, undid that and relaxed again, and kept any form that was over 0.04 eV lower with no O–O or metal–metal bond. A wider search can still find lower ones. A sputtered or ALD film isn't made so, and its structure may differ.", "known_errors": "At 34 sites r²SCAN's search was repeated with twice the effort and another seed. Of their 60 forms, 49 kept their energy within 0.05 eV. Seven came out lower, by up to 0.4 eV (about 30% of r²SCAN's gap), and four higher, by up to 0.75. Forms in five compositions were relaxed again in cells eight times as large, in r²SCAN at the lower cutoff and with no new search. Some bare vacancies then gave their electrons to the band, and fell by 0.4 to 1.5 eV (30% of r²SCAN's gap or more), so the small cell can hold forms that a film wouldn't. They were all three neutral ones whose filled level lay within 0.3 eV of the conduction edge, three of 13 from there to 0.7, and seven of nine at +1 within 0.6, but none of 13 deeper forms. With electrons kept at the defect, 39 levels moved by 0.05 eV (root mean square; 4% of that gap), and 81 formation energies by 0.06, but 20 others, in which more than five atoms move over 0.5 Å, by 0.18 (15%). At the same structures, 16 r²SCAN levels differed in VASP by 0.04 eV, and 40 formation energies by 0.07 (root mean squares; 3 and 5% of the gap). From each method's conduction edge, 29 levels lay on average 0.57 eV higher in r²SCAN than in the RPA with G₀W₀'s edge, and 0.40 higher in HSE06 (19 and 14% of G₀W₀'s gap). DD-PBE0's and HISS's differed from the RPA's by 2 and 5% of it (root mean squares), though their gaps are 17% wider.", "lab_check": "We found no measured thermodynamic level or formation energy of this defect in an amorphous film, so those and their trends with composition are unchecked. HSE06's gap of amorphous InGaZnO₄ is 21% under measured ones, and DD-PBE0's and HISS's are 8 to 9% over.", "cell": {"atoms": "In7 Ga21 Zn42 O84", "side_Å": 12.47, "film's_density_g/cm³": 5.44}, "site": "cell 4, site 70 (GaZn3), an O that was chosen at random, apart from its cell's others, but its defect then led to a lower form of the cell, in which it needn't be a typical one", "that_O_in_the_perfect_film": {"its_metals_(and_how_many_O_each_has)": "Ga at 1.90 Å (4 O), Zn at 1.92 Å (4 O), Zn at 1.97 Å (4 O), Zn at 2.18 Å (5 O)", "Bader_charge_e": -1.29, "electron's_potential_energy_over_the_mean_at_O_eV": -0.54}, "cell's_gap_eV": {"r²SCAN": 1.33, "HSE06": 2.51, "DD-PBE0": 3.58, "HISS": 3.42, "HSE06, relaxed": 2.47}, "calculated_static_permittivity_in_the_correction": 11.7, "charges": [{"charge": "+2", "starting_structures": "31, of which 1 went to another place or bonding", "hydrogen_is": "one H on metal and a hydroxyl", "hydrogen": [{"nearest_O_Å": 2.519, "its_metals": "Ga at 1.60 Å (3 O), Zn at 1.78 Å (3 O)", "other_H_Å": 2.771, "Bader_charge_e": -0.44}, {"nearest_O_Å": 0.988, "next_O_Å": 1.82, "between_those_O_Å": 2.77, "nearest_O's_metals": "Ga at 1.89 Å (3 O), Ga at 1.95 Å (4 O)", "other_H_Å": 2.771, "Bader_charge_e": 0.62}], "from_the_chosen_site_Å": 2.22, "film's_change": {"furthest_move": "O by 1.33 Å", "move_over_0.5_Å": "7 O, 1 Ga and 1 Zn", "bonds_broken": "1 Ga–O and 5 Zn–O", "bonds_made": "1 Ga–O and 3 Zn–O"}, "atoms_within_3.5_Å_xyz": "H -0.78 -0.27 -1.11; H 0.78 0.27 1.11; Ga -1.38 0.20 0.29; O 0.07 0.94 1.26; O 1.62 -1.32 0.83; O 2.13 0.66 -1.37; O -2.37 -0.95 1.26; O -2.36 1.69 -0.34; Ga 2.91 -0.68 -0.31; Zn -1.59 -1.22 -2.38; Ga 1.23 0.20 -2.91; Zn -1.20 2.52 -1.74; Zn 0.92 -3.16 0.67; O 0.32 -1.42 -3.06; Ga 0.03 1.47 3.13", "H's_wavenumbers_cm⁻¹": [3303, 1848, 1178, 905, 757, 583], "formation_energy_eV": {"r²SCAN": 2.79, "HSE06": 3.08, "DD-PBE0": 4.0, "HISS": 4.0, "HSE06, relaxed": 3.12}, "of_which_the_images'_correction_in_r²SCAN_eV": 0.5, "to_add_for_a_free_energy_eV": {"note": "Those two gases can't be in equilibrium together. In H₂, water sets a far lower potential for O, which wasn't calculated."}}, {"charge": "+1", "starting_structures": "2, of which 1 trapped their charge elsewhere in the film and 1 gave electrons to the conduction band", "no_form": "r²SCAN found none here, and the hybrids weren't tried."}, {"charge": "0", "starting_structures": "39", "hydrogen_is": "two H on metals", "hydrogen": [{"nearest_O_Å": 2.656, "its_metals": "Ga at 1.62 Å (3 O), Zn at 1.84 Å (3 O)", "other_H_Å": 2.402, "Bader_charge_e": -0.45}, {"nearest_O_Å": 2.507, "its_metals": "Zn at 1.58 Å (3 O), Zn at 1.68 Å (4 O)", "other_H_Å": 2.402, "Bader_charge_e": -0.4}], "from_the_chosen_site_Å": 0.28, "film's_change": {"furthest_move": "O by 0.37 Å"}, "H's_wavenumbers_cm⁻¹": [1755, 1722, 1141, 823, 744, 506], "formation_energy_eV": {"r²SCAN": 3.6, "HSE06": 3.51, "DD-PBE0": 3.52, "HISS": 3.67, "HSE06, relaxed": 3.5}, "to_add_for_a_free_energy_eV": {"for its H, against 0.05 bar of H₂": {"100 °C": 0.64, "250 °C": 0.89}, "note": "Those two gases can't be in equilibrium together. In H₂, water sets a far lower potential for O, which wasn't calculated."}}], "level_(+2/0)_from_the_conduction_edge_eV": {"r²SCAN": 0.4, "HSE06": 0.22, "DD-PBE0": -0.24, "HISS": -0.16, "HSE06, relaxed": 0.19}, "stable_charge_at_the_conduction_edge,_before_any_hop": {"r²SCAN": "+2", "HSE06": "+2", "DD-PBE0": "0", "HISS": "0", "HSE06, relaxed": "+2"}, "those_methods_agree_on_it": false, "notes": ["Adding this defect and undoing it lowered the cell by 0.28 eV in r²SCAN, so the search began again from the lower cell, in which the chosen O may have moved, and all values are counted from that.", "At charge +2, the film doesn't go back once the defect is undone, but in r²SCAN stays 0.11 eV over where it began."], "note_on_the_runs": "A run of rough relaxations has up to four, with the time of all and the steps of the longest.", "run_times": ["rough r²SCAN relaxations of a search, in our DFT code, 63 runs (154 to 155 atoms): 46 to 788 s each on 8 vCPUs (AMD EPYC).", "relaxations with a learned potential, and not DFT, 4 runs (155 atoms): 5 to 7 s each on one shared H100.", "r²SCAN relaxation and single point, in our DFT code, 4 runs (154 to 155 atoms): 124 to 214 s each on 8 vCPUs (AMD EPYC).", "single points in HSE06, DD-PBE0, HISS, with the search for lower states, in our DFT code, 3 runs (154 to 155 atoms): 35 to 36 s each on one H200.", "HSE06 relaxation and single point, in our DFT code, 3 runs (154 to 155 atoms): 19 to 23 s each on one H200.", "r²SCAN force constants by finite differences, in our DFT code, 3 runs (154 to 155 atoms): 163 to 679 s each on 8 vCPUs (AMD EPYC).", "the molecule O₂ in each method, in our DFT code (2 atoms): 270 s on 8 vCPUs (AMD EPYC).", "the molecule H₂ in each method, in our DFT code (2 atoms): 46 s on one H200.", "single points in r²SCAN, HSE06, DD-PBE0, HISS, with the search for lower states, in our DFT code (154 atoms): 94 s on one H200.", "single points in HSE06, with the search for lower states, in our DFT code (154 atoms): 31 s on one H200.", "r²SCAN relaxation and single point, in our DFT code (154 atoms): 20 s on one H200."]}